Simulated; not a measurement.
{"material": "RhSn on 3C-SiC(001)", "family": "contacts to silicon carbide", "design": {"semiconductor": "3C-SiC", "face": "(001)", "contact": "RhSn"}, "name": "RhSn on 3C-SiC(001)", "semiconductor": "3C-SiC", "semiconductor_face": "(001)", "contact": "RhSn", "contact_structure": "relaxed from COD 1538742", "contact_space_group": "P2_13", "spin": "none, so any magnetic order is left out", "terminating_element": null, "segregated_element": null, "method": "Periodic cells of alternating semiconductor and contact, each with two interfaces and its own orientation of the contact, which takes the strain. The learned potential PET-MAD chose each cell's endings and arrangement. Our DFT code then relaxed all but the semiconductor's middle in r²SCAN (PAW, 480 eV). A barrier joins r²SCAN's Fermi level to the bulk's HSE06 band edges through the electrostatic potential in that middle, with spin–orbit coupling in the valence edge. It and the interface energy are means of the cell's two interfaces. The interface energy is against the bulk semiconductor and the strained contact, whose strain energy is the learned potential's, at the chemical potentials given, which are in the middle of any range that is left free, and against the pure element for any added atoms. That with no reservoir has each cell at the potentials that favour it least, of those that the two crystals allow. A relaxation has settled once its forces are under 0.12 eV/Å and the next step promises under 0.03 eV, or once they are under 0.35 eV/Å and two steps have gained under 0.03 eV.", "check_against_measurements": {"summary": "This method failed its comparison with measurements on such contacts. Against 8 published barriers of cleanly laid or reacted contacts on bare 6H-SiC, it was 0.39 eV off (root mean square), and 0.18 eV too high on average. Seven more, on oxygen-covered 3C-SiC, were 0.71 eV too low. Over all 15, the difference between two contacts was 0.51 eV off, which is worse than the 0.41 eV of predicting none, and had the right sign in only 12 of 23 pairs that differ by 0.2 eV or more. Most compounds, and interface energies, are unchecked. The calculated gaps are 0.11 to 0.14 eV under the measured ones in Hara's thesis (Kyoto University). So these values are this method's, and aren't known to be a real contact's.", "properties": {}}, "notes": ["every interface is clean and at 0 K; the search lets the outer 3 to 4 Å of each crystal mix, which for a reactive metal can take up most or all of the contact, as that may be only 11 Å thick", "the search is short and can miss the lowest arrangement, and the barriers have no image lowering or band bending", "the k-mesh is shifted to leave out the zone's centre, so states at a band's very edge aren't sampled; a negative barrier means that the Fermi level lies in the band, and its size is rough", "VASP supplied the band edges' small steps from the k-mesh to the true extrema, and the spin–orbit shift"], "electron_barrier_eV": 0.74, "hole_barrier_eV": 1.48, "hse06_band_gap_eV": 2.22, "interface_energy_J_per_m2": 1.53, "interface_energy_with_no_reservoir_J_per_m2": 2.1, "values_are": "means over the cells", "cells_without_a_result": 0, "barrier_standard_error_eV": 0.19, "barrier_standard_error_is": "from the 0.27 eV by which such a contact's cells usually scatter", "chemical_potentials_against_the_elements_eV": {"Si": -0.36, "C": -0.36, "Rh": -0.52, "Sn": -0.52}, "cells": [{"contact_face": "(100)", "contact_strains_percent": [-5.6, -5.6], "area_angstrom2": 47.4, "formula": "C50Rh25Si55Sn21", "electron_barrier_eV": 0.79, "hole_barrier_eV": 1.43, "interface_energy_J_per_m2": 1.48, "k_mesh": [4, 4, 1], "largest_force_eV_per_angstrom": 0.087, "relaxation_settled": true, "thickest_mixed_layer_angstrom": 0.0, "contact_atoms": 46, "contact_atoms_over_3.6_angstrom_from_the_semiconductors": 35, "structure_from_the_learned_potential": {"lattice_angstrom": [[3.079, 6.157, 0.0], [-6.157, 3.079, 0.0], [-1.885, 1.314, 40.742]], "species": ["Rh", "Rh", "Sn", "Sn", "Sn", "Sn", "Rh", "Rh", "Rh", "Rh", "Si", "Si", "Si", "Si", "Si", "C", "C", "C", "C", "C", "Si", "Si", "Si", "Si", "Si", "C", "C", "C", "C", "C", "Si", "Si", "Si", "Si", "Si", "C", "C", "C", "C", "C", "Si", "Si", "Si", "Si", "Si", "C", "C", "C", "C", "C", "Si", "Si", "Si", "Si", "Si", "C", "C", "C", "C", "C", "Si", "Si", "Si", "Si", "Si", "C", "C", "C", "C", "C", "Si", "Si", "Si", "Si", "Si", "C", "C", "C", "C", "C", "Si", "Si", "Si", "Si", "Si", "C", "C", "C", "C", "C", "Si", "Si", "Si", "Si", "Si", "C", "C", "C", "C", "C", "Si", "Si", "Si", "Si", "Si", "C", "C", "C", "C", "C", "Si", "Si", "Si", "Si", "Si", "Rh", "Rh", "Rh", "Rh", "Sn", "Sn", "Sn", "Rh", "Sn", "Rh", "Rh", "Sn", "Rh", "Rh", "Sn", "Sn", "Sn", "Sn", "Rh", "Rh", "Rh", "Rh", "Sn", "Sn", "Sn", "Sn", "Rh", "Rh", "Rh", "Rh", "Sn", "Sn", "Sn", "Sn", "Rh", "Rh"], "cartesian_positions_angstrom": [[-0.818, 7.792, -14.758], [0.836, 3.26, -14.504], [-1.251, 1.663, -14.29], [-2.628, 6.223, -13.734], [-4.242, 3.785, -13.293], [0.634, 5.251, -12.801], [-1.616, 3.991, -12.726], [-2.919, 8.187, -12.106], [-3.017, 1.599, -12.136], [0.032, 1.909, -11.983], [-1.99, 4.55, -10.439], [-1.45, 7.701, -10.362], [1.878, 4.655, -10.306], [-4.486, 4.622, -10.328], [-1.551, 1.544, -10.335], [-1.558, 6.118, -9.331], [1.551, 3.129, -9.264], [1.547, 6.15, -9.245], [-1.571, 3.092, -9.255], [-4.609, 3.068, -9.219], [-0.018, 6.129, -8.209], [-0.014, 3.116, -8.207], [-3.06, 6.164, -8.167], [-6.142, 3.092, -8.151], [-3.081, 3.069, -8.145], [0.0, 1.567, -7.095], [-0.007, 7.671, -7.089], [-0.006, 4.623, -7.085], [-3.078, 4.625, -7.073], [-3.071, 7.7, -7.071], [-1.541, 1.538, -6.0], [1.538, 4.62, -5.993], [-4.621, 4.629, -5.992], [-1.539, 4.62, -5.987], [-1.535, 7.693, -5.985], [-4.618, 3.083, -4.902], [1.538, 3.084, -4.898], [1.541, 6.159, -4.902], [-1.541, 3.077, -4.903], [-1.539, 6.156, -4.894], [0.0, 6.157, -3.81], [-3.079, 3.079, -3.81], [-3.079, 6.157, -3.81], [0.0, 0.0, -3.81], [0.0, 3.079, -3.81], [-3.079, 1.539, -2.721], [-3.079, 4.618, -2.721], [-3.079, 7.696, -2.721], [0.0, 1.539, -2.721], [0.0, 4.618, -2.721], [1.539, 4.618, -1.633], [-1.539, 1.539, -1.633], [-1.539, 4.618, -1.633], [-1.539, 7.696, -1.633], [-4.618, 4.618, -1.633], [1.539, 6.157, -0.544], [-1.539, 3.079, -0.544], [-1.539, 6.157, -0.544], [-4.618, 3.079, -0.544], [1.539, 3.079, -0.544], [-3.079, 6.157, 0.544], [0.0, 0.0, 0.544], [0.0, 3.079, 0.544], [0.0, 6.157, 0.544], [-3.079, 3.079, 0.544], [-3.079, 7.696, 1.633], [0.0, 1.539, 1.633], [0.0, 4.618, 1.633], [-3.079, 1.539, 1.633], [-3.079, 4.618, 1.633], [-1.539, 4.618, 2.721], [-1.539, 7.696, 2.721], [-4.618, 4.618, 2.721], [1.539, 4.618, 2.721], [-1.539, 1.539, 2.721], [-1.539, 6.157, 3.81], [-4.618, 3.079, 3.81], [1.539, 3.079, 3.81], [1.539, 6.157, 3.81], [-1.539, 3.079, 3.81], [0.0, 3.078, 4.9], [0.0, 6.156, 4.9], [-3.078, 3.076, 4.899], [-3.078, 6.155, 4.898], [0.001, -0.002, 4.898], [-3.077, 4.615, 5.989], [0.001, 7.694, 5.991], [-3.08, 7.694, 5.987], [0.001, 1.538, 5.989], [-0.0, 4.617, 5.991], [-4.615, 4.615, 7.078], [-1.542, 7.69, 7.077], [-1.537, 1.534, 7.081], [-1.54, 4.615, 7.082], [1.541, 4.616, 7.081], [-4.623, 3.071, 8.163], [-1.534, 3.074, 8.172], [-4.608, 6.155, 8.169], [1.538, 6.154, 8.175], [-1.544, 6.154, 8.176], [0.018, 3.065, 9.258], [-3.077, 9.234, 9.267], [-3.086, 3.067, 9.247], [-0.005, 6.152, 9.263], [-3.077, 6.163, 9.277], [0.015, 1.532, 10.345], [0.025, 4.617, 10.342], [-3.086, 1.528, 10.345], [-3.082, 7.7, 10.376], [-3.094, 4.608, 10.336], [-1.53, 1.514, 11.451], [-1.53, 4.406, 11.337], [-1.529, 7.844, 11.448], [1.54, 4.658, 11.532], [-4.617, 4.65, 11.509], [-1.562, 3.048, 13.158], [1.499, 6.224, 13.3], [-4.708, 3.123, 13.243], [-4.69, 6.196, 13.285], [-1.996, 6.007, 13.391], [-2.994, 3.049, 15.347], [1.738, 4.674, 15.4], [-0.906, 4.685, 15.41], [-0.065, 1.711, 15.026], [-3.901, 5.291, 16.366], [-2.153, 0.757, 16.478], [-1.677, 6.977, 16.333], [-3.556, 7.925, 17.972], [-2.11, 3.333, 17.936], [-0.043, 4.852, 17.997], [-4.743, 3.497, 18.059], [-1.305, 1.092, 18.978], [-2.855, 5.654, 19.016], [0.749, 2.743, 19.284], [-0.805, 7.348, 19.151], [-5.645, 3.199, 20.702], [-1.024, 4.728, 20.666], [1.622, 4.644, 20.86], [-2.996, 3.067, 20.819], [-1.717, 6.96, 21.814], [-0.202, 2.394, 21.822], [-2.241, 0.7, 21.978], [-3.784, 5.315, 21.934], [-3.546, 7.93, 23.406], [-2.019, 3.382, 23.452], [-0.016, 4.976, 23.746], [-4.678, 3.51, 23.586], [-1.354, 1.107, 24.584], [-2.864, 5.8, 24.809], [0.742, 2.749, 24.84], [-0.816, 7.388, 24.592]]}, "structure_relaxed_in_r2scan": {"lattice_angstrom": [[3.079, 6.157, 0.0], [-6.157, 3.079, 0.0], [-1.931, 1.28, 40.758]], "species": ["Rh", "Rh", "Sn", "Sn", "Sn", "Sn", "Rh", "Rh", "Rh", "Rh", "Si", "Si", "Si", "Si", "Si", "C", "C", "C", "C", "C", "Si", "Si", "Si", "Si", "Si", "C", "C", "C", "C", "C", "Si", "Si", "Si", "Si", "Si", "C", "C", "C", "C", "C", "Si", "Si", "Si", "Si", "Si", "C", "C", "C", "C", "C", "Si", "Si", "Si", "Si", "Si", "C", "C", "C", "C", "C", "Si", "Si", "Si", "Si", "Si", "C", "C", "C", "C", "C", "Si", "Si", "Si", "Si", "Si", "C", "C", "C", "C", "C", "Si", "Si", "Si", "Si", "Si", "C", "C", "C", "C", "C", "Si", "Si", "Si", "Si", "Si", "C", "C", "C", "C", "C", "Si", "Si", "Si", "Si", "Si", "C", "C", "C", "C", "C", "Si", "Si", "Si", "Si", "Si", "Rh", "Rh", "Rh", "Rh", "Sn", "Sn", "Sn", "Rh", "Sn", "Rh", "Rh", "Sn", "Rh", "Rh", "Sn", "Sn", "Sn", "Sn", "Rh", "Rh", "Rh", "Rh", "Sn", "Sn", "Sn", "Sn", "Rh", "Rh", "Rh", "Rh", "Sn", "Sn", "Sn", "Sn", "Rh", "Rh"], "cartesian_positions_angstrom": [[-0.793, 7.871, -14.746], [0.856, 3.278, -14.498], [-1.228, 1.68, -14.244], [-2.54, 6.25, -13.697], [-4.24, 3.857, -13.267], [0.629, 5.266, -12.828], [-1.596, 3.979, -12.732], [-2.928, 8.219, -12.116], [-3.08, 1.597, -12.136], [0.046, 1.953, -11.947], [-1.974, 4.543, -10.432], [-1.472, 7.702, -10.331], [1.875, 4.654, -10.296], [-4.467, 4.612, -10.296], [-1.573, 1.521, -10.35], [-1.555, 6.114, -9.324], [1.537, 3.131, -9.271], [1.55, 6.145, -9.242], [-1.569, 3.069, -9.26], [-4.608, 3.06, -9.199], [-0.015, 6.119, -8.197], [-0.022, 3.108, -8.202], [-3.062, 6.162, -8.165], [-6.142, 3.085, -8.143], [-3.077, 3.057, -8.136], [-0.0, 1.561, -7.093], [-0.006, 7.663, -7.08], [-0.009, 4.614, -7.08], [-3.079, 4.622, -7.077], [-3.074, 7.694, -7.067], [-1.541, 1.533, -5.997], [1.536, 4.615, -5.991], [-4.622, 4.625, -5.992], [-1.54, 4.618, -5.985], [-1.536, 7.688, -5.982], [-4.617, 3.08, -4.904], [1.537, 3.08, -4.899], [1.542, 6.155, -4.902], [-1.542, 3.074, -4.903], [-1.539, 6.154, -4.894], [0.0, 6.157, -3.81], [-3.079, 3.079, -3.81], [-3.079, 6.157, -3.81], [0.0, 0.0, -3.81], [0.0, 3.079, -3.81], [-3.079, 1.539, -2.721], [-3.079, 4.618, -2.721], [-3.079, 7.696, -2.721], [0.0, 1.539, -2.721], [0.0, 4.618, -2.721], [1.539, 4.618, -1.633], [-1.539, 1.539, -1.633], [-1.539, 4.618, -1.633], [-1.539, 7.696, -1.633], [-4.618, 4.618, -1.633], [1.539, 6.157, -0.544], [-1.539, 3.079, -0.544], [-1.539, 6.157, -0.544], [-4.618, 3.079, -0.544], [1.539, 3.079, -0.544], [-3.079, 6.157, 0.544], [0.0, 0.0, 0.544], [0.0, 3.079, 0.544], [0.0, 6.157, 0.544], [-3.079, 3.079, 0.544], [-3.079, 7.696, 1.633], [0.0, 1.539, 1.633], [0.0, 4.618, 1.633], [-3.079, 1.539, 1.633], [-3.079, 4.618, 1.633], [-1.539, 4.618, 2.721], [-1.539, 7.696, 2.721], [-4.618, 4.618, 2.721], [1.539, 4.618, 2.721], [-1.539, 1.539, 2.721], [-1.539, 6.157, 3.81], [-4.618, 3.079, 3.81], [1.539, 3.079, 3.81], [1.539, 6.157, 3.81], [-1.539, 3.079, 3.81], [-0.0, 3.079, 4.9], [-0.0, 6.157, 4.899], [-3.078, 3.078, 4.899], [-3.079, 6.156, 4.899], [0.0, 0.0, 4.899], [-3.078, 4.616, 5.989], [0.001, 7.695, 5.989], [-3.08, 7.696, 5.986], [0.001, 1.54, 5.989], [-0.001, 4.618, 5.99], [-4.616, 4.617, 7.078], [-1.542, 7.692, 7.074], [-1.537, 1.538, 7.08], [-1.541, 4.617, 7.081], [1.539, 4.62, 7.078], [-4.625, 3.07, 8.16], [-1.535, 3.078, 8.172], [-4.61, 6.161, 8.164], [1.539, 6.158, 8.169], [-1.545, 6.157, 8.17], [0.02, 3.068, 9.255], [-3.079, 9.24, 9.264], [-3.09, 3.067, 9.24], [-0.006, 6.157, 9.252], [-3.079, 6.167, 9.266], [0.013, 1.536, 10.344], [0.03, 4.625, 10.339], [-3.081, 1.526, 10.341], [-3.086, 7.707, 10.376], [-3.104, 4.61, 10.32], [-1.535, 1.522, 11.451], [-1.54, 4.431, 11.306], [-1.525, 7.82, 11.438], [1.541, 4.678, 11.528], [-4.617, 4.649, 11.49], [-1.56, 3.084, 13.159], [1.524, 6.252, 13.344], [-4.749, 3.113, 13.258], [-4.704, 6.208, 13.283], [-2.046, 5.976, 13.371], [-3.014, 3.009, 15.313], [1.706, 4.634, 15.415], [-0.933, 4.676, 15.399], [-0.06, 1.717, 15.038], [-3.854, 5.253, 16.352], [-2.157, 0.743, 16.475], [-1.676, 6.977, 16.342], [-3.553, 7.93, 17.951], [-2.11, 3.322, 17.913], [-0.052, 4.863, 18.008], [-4.74, 3.51, 18.066], [-1.299, 1.095, 18.986], [-2.86, 5.663, 19.029], [0.74, 2.754, 19.27], [-0.793, 7.37, 19.127], [-5.618, 3.204, 20.704], [-1.012, 4.749, 20.653], [1.642, 4.643, 20.861], [-2.973, 3.065, 20.822], [-1.701, 6.966, 21.831], [-0.186, 2.402, 21.809], [-2.224, 0.682, 21.998], [-3.772, 5.313, 21.934], [-3.534, 7.926, 23.438], [-2.015, 3.378, 23.418], [-0.005, 4.97, 23.774], [-4.674, 3.506, 23.602], [-1.351, 1.13, 24.558], [-2.856, 5.753, 24.765], [0.752, 2.765, 24.93], [-0.826, 7.394, 24.686]]}}, {"contact_face": "(100)", "contact_strains_percent": [-5.6, -5.6], "area_angstrom2": 47.4, "formula": "C45Rh24Si50Sn22", "electron_barrier_eV": 0.7, "hole_barrier_eV": 1.52, "interface_energy_J_per_m2": 1.58, "rough_electron_barriers_at_the_semiconductors_upper_and_lower_faces_from_the_field_in_its_middle_eV": [0.79, 0.61], "k_mesh": [4, 4, 1], "largest_force_eV_per_angstrom": 0.107, "relaxation_settled": true, "thickest_mixed_layer_angstrom": 0.0, "contact_atoms": 46, "contact_atoms_over_3.6_angstrom_from_the_semiconductors": 33, "structure_from_the_learned_potential": {"lattice_angstrom": [[3.079, 6.157, 0.0], [-6.157, 3.079, 0.0], [2.85, 1.093, 38.374]], "species": ["Sn", "Sn", "Rh", "Rh", "Rh", "Rh", "Sn", "Sn", "Sn", "Sn", "Rh", "Rh", "Si", "Si", "Si", "Si", "Si", "C", "C", "C", "C", "C", "Si", "Si", "Si", "Si", "Si", "C", "C", "C", "C", "C", "Si", "Si", "Si", "Si", "Si", "C", "C", "C", "C", "C", "Si", "Si", "Si", "Si", "Si", "C", "C", "C", "C", "C", "Si", "Si", "Si", "Si", "Si", "C", "C", "C", "C", "C", "Si", "Si", "Si", "Si", "Si", "C", "C", "C", "C", "C", "Si", "Si", "Si", "Si", "Si", "C", "C", "C", "C", "C", "Si", "Si", "Si", "Si", "Si", "C", "C", "C", "C", "C", "Si", "Si", "Si", "Si", "Si", "C", "C", "C", "C", "C", "Si", "Si", "Si", "Si", "Si", "Rh", "Rh", "Rh", "Rh", "Sn", "Sn", "Sn", "Sn", "Rh", "Rh", "Sn", "Sn", "Rh", "Rh", "Rh", "Rh", "Sn", "Sn", "Sn", "Sn", "Rh", "Rh", "Rh", "Rh", "Sn", "Sn", "Sn", "Sn", "Rh", "Rh", "Rh", "Rh", "Sn", "Sn"], "cartesian_positions_angstrom": [[-2.428, 3.729, -15.454], [2.205, 5.262, -15.35], [-0.724, 1.661, -15.224], [-2.296, 6.275, -15.118], [-3.45, 1.936, -13.864], [1.24, 3.468, -13.693], [-0.465, 5.442, -13.41], [-5.071, 3.89, -13.379], [-1.187, 2.622, -12.714], [-2.67, 7.276, -12.355], [1.746, 6.174, -12.321], [-2.836, 4.653, -12.196], [1.12, 4.747, -10.394], [-4.291, 4.63, -10.394], [-1.349, 4.635, -10.316], [-1.888, 1.436, -10.296], [-1.184, 7.685, -10.253], [1.532, 3.103, -9.387], [-4.607, 3.125, -9.303], [-1.536, 3.052, -9.275], [-1.523, 6.164, -9.2], [1.501, 6.134, -9.171], [0.008, 3.05, -8.213], [-3.089, 6.19, -8.204], [-6.155, 3.085, -8.201], [-3.061, 3.097, -8.163], [-0.012, 6.148, -8.087], [-3.088, 4.643, -7.097], [0.013, 1.535, -7.099], [-3.079, 7.709, -7.097], [-0.001, 4.579, -7.072], [-3.084, 1.561, -7.057], [-4.618, 4.622, -5.993], [-1.544, 4.614, -5.991], [1.541, 4.613, -5.991], [-1.53, 1.546, -5.99], [-1.547, 7.704, -5.984], [-4.621, 3.084, -4.899], [1.542, 3.078, -4.9], [1.54, 6.158, -4.906], [-1.541, 3.08, -4.899], [-1.54, 6.158, -4.904], [0.0, 6.157, -3.81], [-3.079, 3.079, -3.81], [-3.079, 6.157, -3.81], [0.0, 0.0, -3.81], [0.0, 3.079, -3.81], [-3.079, 1.539, -2.721], [-3.079, 4.618, -2.721], [-3.079, 7.696, -2.721], [0.0, 1.539, -2.721], [0.0, 4.618, -2.721], [1.539, 4.618, -1.633], [-1.539, 1.539, -1.633], [-1.539, 4.618, -1.633], [-1.539, 7.696, -1.633], [-4.618, 4.618, -1.633], [1.539, 6.157, -0.544], [-1.539, 3.079, -0.544], [-1.539, 6.157, -0.544], [-4.618, 3.079, -0.544], [1.539, 3.079, -0.544], [-3.079, 6.157, 0.544], [0.0, 0.0, 0.544], [0.0, 3.079, 0.544], [0.0, 6.157, 0.544], [-3.079, 3.079, 0.544], [-3.079, 7.696, 1.633], [0.0, 1.539, 1.633], [0.0, 4.618, 1.633], [-3.079, 1.539, 1.633], [-3.079, 4.618, 1.633], [-1.539, 4.618, 2.721], [-1.539, 7.696, 2.721], [-4.618, 4.618, 2.721], [1.539, 4.618, 2.721], [-1.539, 1.539, 2.721], [-1.539, 6.157, 3.81], [-4.618, 3.079, 3.81], [1.539, 3.079, 3.81], [1.539, 6.157, 3.81], [-1.539, 3.079, 3.81], [0.003, 3.072, 4.896], [0.001, 6.16, 4.897], [-3.082, 3.085, 4.906], [-3.081, 6.155, 4.9], [0.004, -0.011, 4.901], [0.007, 4.616, 5.976], [0.012, 1.527, 5.985], [-0.01, 7.702, 5.994], [-3.072, 7.682, 6.0], [-3.094, 4.629, 6.006], [-1.53, 1.523, 7.048], [-1.528, 4.661, 7.056], [1.54, 4.578, 7.079], [-1.542, 7.702, 7.111], [-4.634, 4.608, 7.122], [-1.528, 3.101, 8.071], [1.552, 6.126, 8.111], [-1.511, 6.182, 8.205], [-4.644, 3.066, 8.246], [1.513, 3.05, 8.227], [-3.006, 3.143, 9.196], [0.089, 6.131, 9.295], [-0.093, 3.19, 9.293], [-3.055, 6.141, 9.33], [2.981, 6.075, 9.356], [-1.394, 1.57, 10.729], [-2.769, 4.462, 11.019], [-0.018, 4.689, 11.057], [-3.291, 7.615, 11.096], [-0.821, 8.122, 11.605], [-5.054, 5.388, 11.709], [2.158, 6.409, 13.148], [-2.02, 5.106, 13.485], [-0.561, 2.924, 13.605], [-2.147, 7.719, 13.86], [-2.865, 2.19, 14.635], [-4.453, 6.801, 14.636], [0.084, 5.767, 14.897], [-4.604, 4.225, 14.778], [-1.952, 4.026, 16.283], [-3.506, 8.622, 16.417], [-1.864, 6.65, 16.45], [-0.328, 2.008, 16.362], [0.376, 4.803, 17.44], [-4.213, 3.277, 17.365], [-4.087, 5.828, 17.596], [-2.53, 1.23, 17.584], [-0.554, 2.972, 19.087], [-2.083, 7.591, 19.073], [-2.217, 4.941, 19.245], [-0.651, 0.326, 19.217], [-2.916, 2.146, 20.178], [-4.442, 6.76, 20.192], [0.024, 5.74, 20.333], [-4.598, 4.2, 20.381], [-1.956, 3.963, 21.826], [-3.469, 8.585, 21.833], [-1.802, 6.624, 22.077], [-0.311, 1.979, 22.042]]}, "structure_relaxed_in_r2scan": {"lattice_angstrom": [[3.079, 6.157, 0.0], [-6.157, 3.079, 0.0], [2.883, 1.137, 38.407]], "species": ["Sn", "Sn", "Rh", "Rh", "Rh", "Rh", "Sn", "Sn", "Sn", "Sn", "Rh", "Rh", "Si", "Si", "Si", "Si", "Si", "C", "C", "C", "C", "C", "Si", "Si", "Si", "Si", "Si", "C", "C", "C", "C", "C", "Si", "Si", "Si", "Si", "Si", "C", "C", "C", "C", "C", "Si", "Si", "Si", "Si", "Si", "C", "C", "C", "C", "C", "Si", "Si", "Si", "Si", "Si", "C", "C", "C", "C", "C", "Si", "Si", "Si", "Si", "Si", "C", "C", "C", "C", "C", "Si", "Si", "Si", "Si", "Si", "C", "C", "C", "C", "C", "Si", "Si", "Si", "Si", "Si", "C", "C", "C", "C", "C", "Si", "Si", "Si", "Si", "Si", "C", "C", "C", "C", "C", "Si", "Si", "Si", "Si", "Si", "Rh", "Rh", "Rh", "Rh", "Sn", "Sn", "Sn", "Sn", "Rh", "Rh", "Sn", "Sn", "Rh", "Rh", "Rh", "Rh", "Sn", "Sn", "Sn", "Sn", "Rh", "Rh", "Rh", "Rh", "Sn", "Sn", "Sn", "Sn", "Rh", "Rh", "Rh", "Rh", "Sn", "Sn"], "cartesian_positions_angstrom": [[-2.457, 3.707, -15.449], [2.182, 5.245, -15.384], [-0.735, 1.639, -15.199], [-2.328, 6.256, -15.113], [-3.449, 1.91, -13.869], [1.233, 3.462, -13.7], [-0.468, 5.417, -13.466], [-5.077, 3.869, -13.374], [-1.194, 2.616, -12.713], [-2.676, 7.266, -12.355], [1.71, 6.162, -12.306], [-2.846, 4.651, -12.221], [1.138, 4.758, -10.39], [-4.278, 4.635, -10.397], [-1.368, 4.625, -10.317], [-1.874, 1.442, -10.284], [-1.196, 7.68, -10.246], [1.537, 3.108, -9.391], [-4.607, 3.128, -9.303], [-1.532, 3.046, -9.257], [-1.513, 6.159, -9.186], [1.504, 6.14, -9.155], [0.012, 3.045, -8.205], [-3.08, 6.191, -8.204], [-6.156, 3.086, -8.193], [-3.062, 3.099, -8.16], [-0.008, 6.146, -8.076], [-3.086, 4.642, -7.093], [0.016, 1.535, -7.089], [-3.076, 7.706, -7.092], [0.003, 4.578, -7.064], [-3.084, 1.562, -7.052], [-4.615, 4.62, -5.992], [-1.543, 4.614, -5.99], [1.545, 4.613, -5.99], [-1.53, 1.547, -5.989], [-1.546, 7.703, -5.982], [-4.621, 3.084, -4.897], [1.544, 3.076, -4.898], [1.541, 6.158, -4.904], [-1.54, 3.08, -4.896], [-1.539, 6.156, -4.902], [0.0, 6.157, -3.81], [-3.079, 3.079, -3.81], [-3.079, 6.157, -3.81], [0.0, 0.0, -3.81], [0.0, 3.079, -3.81], [-3.079, 1.539, -2.721], [-3.079, 4.618, -2.721], [-3.079, 7.696, -2.721], [0.0, 1.539, -2.721], [0.0, 4.618, -2.721], [1.539, 4.618, -1.633], [-1.539, 1.539, -1.633], [-1.539, 4.618, -1.633], [-1.539, 7.696, -1.633], [-4.618, 4.618, -1.633], [1.539, 6.157, -0.544], [-1.539, 3.079, -0.544], [-1.539, 6.157, -0.544], [-4.618, 3.079, -0.544], [1.539, 3.079, -0.544], [-3.079, 6.157, 0.544], [0.0, 0.0, 0.544], [0.0, 3.079, 0.544], [0.0, 6.157, 0.544], [-3.079, 3.079, 0.544], [-3.079, 7.696, 1.633], [0.0, 1.539, 1.633], [0.0, 4.618, 1.633], [-3.079, 1.539, 1.633], [-3.079, 4.618, 1.633], [-1.539, 4.618, 2.721], [-1.539, 7.696, 2.721], [-4.618, 4.618, 2.721], [1.539, 4.618, 2.721], [-1.539, 1.539, 2.721], [-1.539, 6.157, 3.81], [-4.618, 3.079, 3.81], [1.539, 3.079, 3.81], [1.539, 6.157, 3.81], [-1.539, 3.079, 3.81], [0.0, 3.073, 4.896], [-0.001, 6.16, 4.898], [-3.081, 3.083, 4.906], [-3.081, 6.156, 4.9], [0.002, -0.01, 4.902], [0.004, 4.614, 5.973], [0.008, 1.528, 5.979], [-0.013, 7.7, 5.99], [-3.076, 7.682, 5.995], [-3.092, 4.629, 6.0], [-1.536, 1.519, 7.044], [-1.53, 4.655, 7.053], [1.534, 4.584, 7.076], [-1.547, 7.699, 7.104], [-4.635, 4.613, 7.108], [-1.537, 3.09, 8.067], [1.544, 6.132, 8.106], [-1.514, 6.174, 8.2], [-4.652, 3.073, 8.228], [1.516, 3.051, 8.216], [-3.028, 3.135, 9.175], [0.086, 6.114, 9.296], [-0.09, 3.153, 9.28], [-3.062, 6.158, 9.32], [2.979, 6.098, 9.352], [-1.315, 1.57, 10.804], [-2.733, 4.439, 11.006], [-0.056, 4.64, 11.048], [-3.273, 7.63, 11.087], [-0.8, 8.079, 11.569], [-5.009, 5.372, 11.714], [2.256, 6.448, 13.287], [-2.092, 5.104, 13.52], [-0.588, 2.973, 13.524], [-2.13, 7.7, 13.832], [-2.878, 2.198, 14.638], [-4.486, 6.804, 14.621], [0.072, 5.79, 14.884], [-4.642, 4.235, 14.756], [-1.948, 4.041, 16.224], [-3.515, 8.652, 16.339], [-1.861, 6.677, 16.455], [-0.311, 2.043, 16.404], [0.383, 4.834, 17.435], [-4.202, 3.305, 17.366], [-4.075, 5.864, 17.605], [-2.508, 1.249, 17.592], [-0.525, 2.982, 19.087], [-2.061, 7.6, 19.064], [-2.196, 4.951, 19.252], [-0.639, 0.327, 19.229], [-2.901, 2.153, 20.18], [-4.424, 6.768, 20.212], [0.036, 5.75, 20.375], [-4.588, 4.205, 20.385], [-1.951, 3.972, 21.83], [-3.469, 8.599, 21.864], [-1.796, 6.643, 22.1], [-0.297, 2.003, 22.062]]}}], "notes_on_the_results": {"notes": ["the search could add or remove atoms at the chemical potentials given, as if from a reservoir, and the interface energy includes what that gained; had the two crystals been their only source, with pure elements left over, the same cells would give 2.10 J/m², or less if those elements reacted in turn"]}, "run_times": ["structure search with the learned potential PET-MAD, 2 runs (141 to 151 atoms): 877 to 1,080 s each on 16 vCPUs (AMD EPYC).", "r²SCAN relaxation in our DFT code, 2 runs (141 to 151 atoms): 90 to 133 s each on 16 vCPUs (AMD EPYC, Intel Xeon).", "r²SCAN single point in our DFT code (151 atoms): 519 s on 16 vCPUs (AMD EPYC).", "r²SCAN single point in our DFT code (141 atoms): 362 s on 16 vCPUs (Intel Xeon)."]}